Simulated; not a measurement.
{"step": "SiH2Br* → SiH2* + Br*", "face": "Mo₃Si(110)", "about": "Part of a network of reactions for the thermal atomic layer deposition of Mo3Si on itself. The slab was cut from the crystal at rev-vdW-DF2's lattice (a = 4.891 Å), and is 6.7 Å thick, with its lowest 44% of atoms held and Si outermost. In rev-vdW-DF2 it had the lowest surface energy of 15 endings of 5 low-index faces that aren't polar, each in its smallest cell, at chemical potentials midway between those of the film's equilibria with its two neighbouring solids. In rev-vdW-DF2's tests of this slab with Cl, CO and an adatom, a finer k-mesh than the energies' moved an energy of adsorption by up to 0.008 eV (0.5%), a wider cell (where the site was the same) by 0.005 eV (0.3%), and more held layers by 0.05 eV (3.1%), where the percentages are of those energies' mean size.", "method": "Plane-wave PAW DFT in our DFT code. rev-vdW-DF2 made the structures and vibrations, from starts that learned potentials proposed, and r²SCAN+rVV10, optB88-vdW and RPBE are single points on those structures. optB88-vdW is close kin to rev-vdW-DF2, so their agreement shows little, and RPBE has no dispersion, so it binds large fragments too weakly. A star marks what is adsorbed. Each fragment is alone in its cell on a clean face, where a film that grows is crowded and rough. Energies are electronic, with no zero-point energy unless they say so. The slab is Mo48Si24, with its lowest 32 atoms held, in a cell of 1.35 nm² by 22.5 Å, with a dipole correction. Its k-mesh is 2×2 shifted for structures and 3×3 shifted for energies, which are extrapolated from a Gaussian smearing of 0.2 eV. Each energy had a search for lower electronic states. rev-vdW-DF2's also tested for a magnet, and the other methods have spin only where it found one. Wavenumbers are with the slab held still, so by the reduced mass the stretch of a bond to one of its atoms is too low, by up to about half where that atom is much the lighter. Reactants and products are each at their lowest found, and apart, from runs that aren't among those timed here. Atoms count as bonded within 1.22 times the sum of their covalent radii plus 0.1 Å, and hollows of different stacking aren't told apart.", "search": "The learned potential PET-MAD began 18 scans and 40 guesses with the bonds half made, and refined the lowest, which it also tried at 24 other places. Another learned potential climbed from 32 copies of the lowest tops. DFT tried 2 of the lowest paths, and a lower one may exist. Moves between sites and conformers are taken to be faster than the step. One calculator jumped between all these structures, which is the likely cause of any warning on its trajectory's energy.", "known_errors": ["Against 15 barriers of small molecules on Ru, Rh, Ir and NiAl, derived from measurements (three are those of functionals that match molecular beams, one of them RPBE), the mean absolute error was 0.41 eV (46% of the mean size) in rev-vdW-DF2, 0.50 (55%) in r²SCAN+rVV10, 0.35 (39%) in optB88-vdW and 0.16 (18%) in RPBE. On average rev-vdW-DF2 put the 7 from the gas 0.56 eV (77%) too low, the 5 splittings on the surface 0.29 eV (31%) too low and the 3 recombinations 0.28 eV (22%) too high. In rev-vdW-DF2, 29 differences between them of over 0.2 eV (0.87 on average) were 58% off, and 86% had the right sign. So rev-vdW-DF2 missed our pass mark (0.2 eV and 25%, with differences under 50% off and 85% right in sign). RPBE met it. Trends between faces are barely tested. No measured case had a halogen, a precursor or a large ligand, or was on Mo or a silicide.", "A random 162 steps were searched again on PET-MAD alone, about three times as hard and from another seed. In rev-vdW-DF2 its top was over 0.1 eV lower (about 14% of a typical barrier) in 24, and that much higher in 11. Only 10 of the lower ones were converged saddles that lead to the products, and those were at most 0.5 eV lower.", "As a test of the program alone, VASP made r²SCAN+rVV10 single points on the same structures for 1099 steps of smaller fragments without spin. Its barriers differed from our DFT code's by a mean 0.004 eV (0.6% of their mean size), and by at most 0.03."], "outcome": "The top is a saddle that was converged on DFT's forces, with a negative curvature along its mode. DFT relaxations from its two sides gave the structures before and after it. Those could stop at 0.05 eV/Å, so either may be a shelf and no true minimum.", "top_above_the_reactants_eV": {"rev-vdW-DF2": 0.03, "r²SCAN+rVV10": 0.03, "optB88-vdW": 0.05, "RPBE": 0.08, "range": "0.05 eV, of values near zero (0.02 eV without RPBE)"}, "reaction_energy_eV": {"rev-vdW-DF2": -0.2, "r²SCAN+rVV10": -0.22, "optB88-vdW": -0.17, "RPBE": -0.05, "range": "0.17 eV, 106% of their mean size (0.05 eV without RPBE)", "signs": "agree"}, "rates": {"about": "By transition-state theory, at kT/h over the highest in free energy of the top and the two sides, with no tunnelling, diffusion or count of equivalent paths. Where two fragments meet, a constant is per site, and is to be multiplied by both coverages. The adsorbate's atoms vibrate harmonically on a rigid slab, with imaginary modes and those under 50 cm⁻¹ raised to that, which understates the entropy of what is loosely bound.", "°C": [200, 300, 400], "forward": {"rev-vdW-DF2_zero_point_change_to_the_top_eV": -0.01, "rev-vdW-DF2_prefactor_over_the_top_at_300_°C_per_s": "1.9e+12", "log10_rate_constant_per_s": {"rev-vdW-DF2": [12.1, 12.1, 12.2], "r²SCAN+rVV10": [12.1, 12.2, 12.2], "optB88-vdW": [11.8, 11.9, 12.0], "RPBE": [11.6, 11.7, 11.8], "range": [0.5, 0.5, 0.4], "range_without_RPBE": [0.3, 0.3, 0.2]}}, "backward": {"rev-vdW-DF2_zero_point_change_to_the_top_eV": 0.01, "rev-vdW-DF2_prefactor_over_the_top_at_300_°C_per_s": "2.0e+12", "log10_rate_constant_per_s": {"rev-vdW-DF2": [9.8, 10.2, 10.5], "r²SCAN+rVV10": [9.6, 10.1, 10.4], "optB88-vdW": [9.9, 10.3, 10.6], "RPBE": [10.8, 11.1, 11.3], "range": [1.2, 1.0, 0.9], "range_without_RPBE": [0.3, 0.2, 0.2]}}}, "in_rev-vdW-DF2": {"apart": {"SiH2Br*": "Si to 2 Mo and 2 Si; H to 1 Mo", "Br*": "Br to 1 Mo and 1 Si", "SiH2*": "Si to 2 Mo and 2 Si; H to 1 Mo"}, "along_the_path": {"before": {"eV_against_the_top_on_the_structures_mesh": -0.02, "parting_Si1–Br4_Å": 2.38, "bonded": "Si to 2 Mo and 2 Si; H to 1 Mo"}, "top": {"eV_against_the_top_on_the_structures_mesh": 0.0, "parting_Si1–Br4_Å": 2.65, "bonded": "Si to 2 Mo and 2 Si; H to 1 Mo; Br to 1 Si"}, "after": {"eV_against_the_top_on_the_structures_mesh": -0.29, "parting_Si1–Br4_Å": 3.64, "bonded": "Si to 2 Mo and 2 Si; H to 1 Mo; Br to 1 Mo and 1 Si"}}, "at_the_top": {"bonds_to_the_slab_Å": {"Si1–Mo(s)": [2.47, 2.65], "Si1–Si(s)": [2.56, 2.74], "H3–Mo(s)": [1.85], "Br4–Si(s)": [2.54]}, "own_bonds_Å": {"Si1–H2": 1.49, "Si1–H3": 1.68, "Si1–Br4": 2.65}, "bader_charge_e": -0.51, "bader_charges_e": {"Si1": 1.18, "H2": -0.6, "H3": -0.55, "Br4": -0.54}, "work_function_eV": {"clean": 4.7, "with_it": 4.85}, "d_band_centre_of_the_bonded_atoms_when_clean_eV": -0.28, "largest_move_of_a_slab_atom_Å": 0.13, "wavenumbers_cm-1": "29i 45 106 174 201 318 539 591 655 1237 1449 2124", "structure_Å": "Si1 0.00 0.00 1.54; H2 0.64 0.23 2.87; H3 -0.68 1.53 1.39; Br4 -2.36 -0.65 2.56; Mo(s) 0.20 -1.35 -0.52; Mo(s) -0.60 1.64 -0.46; Si(s) -2.22 -0.55 0.03; Si(s) 1.86 0.83 -0.01"}}, "run_times": ["a search for a fragment's poses with the learned potential PET-MAD (76 atoms): 121 s on 16 vCPUs (AMD EPYC).", "a search for a step's saddles with the learned potential PET-MAD (76 atoms): 779 s on 16 vCPUs (AMD EPYC).", "rev-vdW-DF2 search for a saddle and its ends in our DFT code, with the learned potential PET-MAD choosing the steps (76 atoms): 719 s on 16 vCPUs (AMD EPYC).", "rev-vdW-DF2 relaxation of a slab in our DFT code (72 atoms): 31 s on 16 vCPUs (AMD EPYC).", "rev-vdW-DF2 single point on a slab in our DFT code, with a search for lower electronic states, 3 runs (72 to 76 atoms): 19 to 366 s each on 16 vCPUs (AMD EPYC).", "r²SCAN+rVV10 single point on a slab in our DFT code, with a search for lower electronic states, 2 runs (72 to 76 atoms): 95 to 177 s each on 16 vCPUs (AMD EPYC).", "optB88-vdW single point on a slab in our DFT code, with a search for lower electronic states, 2 runs (72 to 76 atoms): 30 to 95 s each on 16 vCPUs (AMD EPYC).", "RPBE single point on a slab in our DFT code, with a search for lower electronic states, 2 runs (72 to 76 atoms): 38 to 39 s each on 16 vCPUs (AMD EPYC).", "searches for saddles and their ends with a learned potential, and not DFT (76 atoms): 22 s on one shared H100.", "rev-vdW-DF2 force constants of an adsorbate by finite differences in our DFT code (76 atoms): 424 s on 16 vCPUs (AMD EPYC)."]}